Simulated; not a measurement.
{"formula": "BaTcO3", "space_group": "P6_3/mmc", "property": "effective masses", "method": {"name": "r²SCAN without spin–orbit coupling or phonons, as the bare bands' conductivity masses, averaged over each edge's carriers at 300 K", "program": "The DFT code and BoltzTraP2 26.3.1", "known_error": "We have no test on magnets or on bands as narrow as its holes', whose masses depend strongly on the functional, and whose real carriers often hop as small polarons."}, "notes": ["A carrier's mass is the harmonic mean over directions.", "The distance to the next band is the least at one k-point, among the states within 0.1 eV of the edge.", "The moments are held in their order, which a real crystal may have lost at 300 K. Another order, even of nearly the same energy, can halve or double a heavy mass.", "The remaining notes are on the crystal's structure and ground state.", "r²SCAN can choose the wrong magnetic order, or give one to a crystal that really has none."], "caution": "Some of these results are doubtful; see the notes after them.", "values": {"electron_mass_mₑ": 2.1, "electron_masses_by_direction_mₑ": {"in the ab plane": 5.1, "along c": 0.99}, "electron_density_of_states_mass_mₑ": 2.6, "effective_density_of_conduction_states_at_300_K_per_cm3": 1.1e+20, "conduction_bottom_at": "A", "distance_to_the_next_conduction_band_of_its_spin_eV": 0.05, "hole_mass_mₑ": 4.0, "hole_masses_by_direction_mₑ": {"in the ab plane": 3.9, "along c": 4.2}, "hole_density_of_states_mass_mₑ": 8.4, "effective_density_of_valence_states_at_300_K_per_cm3": 6.1e+20, "valence_top_at": "M", "distance_to_the_next_valence_band_of_its_spin_eV": 0.0}, "structure": {"cell": {"a": 5.773, "c": 14.093}, "sites": [["Ba", "2b", 0, 0, 0.25], ["Ba", "4f", "1/3", "2/3", 0.0921], ["Tc", "2a", 0, 0, 0], ["Tc", "4f", "1/3", "2/3", 0.6583], ["O", "6h", 0.5109, 0.0218, 0.25], ["O", "12k", 0.1654, 0.3308, 0.5807]], "relaxed_in": "r²SCAN", "starting_structure": "a calculated one from the Materials Project"}, "ground_state": {"method": "r²SCAN", "program": "dft", "energy_above_hull_meV_per_atom": 0, "magnetic_order": "antiferromagnetic"}, "notes_on_the_results": {"notes": ["The gap of these bands, 1.54 eV, is well under HSE06's, 2.89, so their edges may be other states than the real ones, or have other shapes.", "The remaining notes are on the crystal's structure and ground state.", "Without a U, the gap in r²SCAN of a compound with moments on an open d shell can be several times too narrow."]}, "run_times": {"this_property": ["r²SCAN single point with band energies, 5 runs (30 atoms, 147 k-points, spin-polarised): from 29 s (bands at 20 k-points) to 2.9 min (bands at 320 k-points) on 16 vCPUs (AMD EPYC), summing to 8.4 min.", "BoltzTraP2, band interpolation and Boltzmann transport (30 atoms, 30 bands, 356 irreducible k-points): 11 s on 4 vCPUs (AMD EPYC).", "Together these used 2.3 vCPU-hours."]}}